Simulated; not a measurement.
{"formula": "Ta4Nb3V", "space_group": "P4/mmm", "property": "Bader charges", "method": {"name": "r²SCAN, with Bader's analysis of the density", "program": "our DFT code", "known_error": "In our tests on over 100 crystals, our DFT code's and VASP's mean charges of an element differed by 0.01 e in the median, and by about 0.3 e at most, in perchlorates, where our DFT code's match a calculation with all the electrons."}, "notes": ["Sites are numbered by element in the order of the structure's list, and are given only where an element's atoms differ by 0.05 e or more.", "A Bader charge is not an oxidation state: in a salt it's usually smaller, and in an alloy it also counts how the atoms share the space.", "Our own script averages the atoms' charges, and gives any maximum of the density on a bond between two like atoms of a non-metal or metalloid to those atoms.", "Electrons between the atoms, as in an electride, count as an atom's unless the density has a maximum there.", "The values leave out spin–orbit coupling.", "The remaining notes are on the crystal's structure and ground state.", "r²SCAN can give a metal moments that are too large, or that the real one lacks, and can choose the wrong order."], "structure": {"cell": {"a": 3.284, "c": 13.046}, "sites": [["Ta", "2g", 0, 0, 0.1283], ["Ta", "2g", 0, 0, 0.3827], ["Nb", "1c", 0.5, 0.5, 0], ["Nb", "2h", 0.5, 0.5, 0.2549], ["V", "1d", 0.5, 0.5, 0.5]], "relaxed_in": "r²SCAN", "starting_structure": "a calculated one from the Alexandria database"}, "values": {"mean_charges_e": {"Ta": -0.14, "Nb": 0.09, "V": 0.28}, "charges_of_unlike_sites_e": {"Ta1": -0.1, "Ta2": -0.17}, "mean_basin_volumes_Å3": {"Ta": 19.0, "Nb": 17.2, "V": 13.2}}, "ground_state": {"method": "r²SCAN", "program": "our DFT code", "energy_above_hull_meV_per_atom": 36, "magnetic_order": "antiferromagnetic"}, "run_times": {"this_property": ["Our DFT code, r²SCAN single point with Bader charges (16 atoms, 324 k-points, spin-polarised): 42 s on 16 vCPUs (AMD EPYC)."]}}